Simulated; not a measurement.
{"material": "Sr on In₂AsP(110)", "family": "semiconductors under one contact", "design": {"semiconductor": "In2AsP", "face": "(110)", "contact": "Sr"}, "name": "Sr on In₂AsP(110)", "semiconductor": "In2AsP", "semiconductor_face": "(110)", "contact": "Sr", "contact_structure": "fcc", "contact_space_group": "Fm-3m", "spin": "none, so any magnetic order is left out", "terminating_element": null, "segregated_element": null, "method": "Periodic cells of alternating semiconductor and contact, each with two interfaces and its own orientation of the contact, which takes the strain. The learned potential PET-MAD chose each cell's endings and arrangement. Our DFT code then relaxed all but the semiconductor's middle in r²SCAN (PAW, 480 eV). A barrier joins r²SCAN's Fermi level to the bulk's HSE06 band edges through the electrostatic potential in that middle, with spin–orbit coupling in the valence edge. It and the interface energy are means of the cell's two interfaces. The interface energy is against the bulk semiconductor and the strained contact, whose strain energy is the learned potential's, at the chemical potentials given, which are in the middle of any range that is left free, and against the pure element for any added atoms. That with no reservoir has each cell at the potentials that favour it least, of those that the two crystals allow with the difference between the two mixed elements held as given. A relaxation has settled once its forces are under 0.12 eV/Å and the next step promises under 0.03 eV, or once they are under 0.35 eV/Å and two steps have gained under 0.03 eV.", "check_against_measurements": {"summary": "The calculated electron barriers were compared with 84 published values, for cleanly laid metals and a few silicides on 16 semiconductors, and their difference between two semiconductors under one contact was 0.42 eV off (root mean square), or 0.38 eV without two partly finished cases. Diamond, SiC, GaN and ZnO were then set aside, as their barriers had been 0.6 to 1.2 eV off in separate checks of changing the contact, and on the other eleven it was 0.30 eV off, against 0.58 eV for predicting none, with barriers that were 0.16 eV too low on average, and nearly 0.4 eV on ZnS, ZnTe and CdTe. The difference between two contacts on one III–V crystal was worse than predicting none, and so was that between two nitrides or other such compounds on Si or Ge. On Ge, counting a later comparison, six of the seven contacts that were calculated under 0.35 eV measure 0.49 to 0.60. The ordered alloys, InAs, GaSb, AlSb, AlP, BP, BAs, BeTe, CdSe, the polar faces of CdS, compound contacts on any of these but Si and Ge, hole barriers, interface energies and the effect of changing the face are unchecked.", "properties": {"electron barrier": {"bar": "missed, with an error in a change of 0.42 eV, against a bar of 0.40 and 1.50 for predicting no change, once two partly finished cases are counted", "least_change_taken_as_resolved": "0.45 eV"}}, "failed": {"a barrier's change between two contacts on one III–V crystal": "an error in a change of 0.22 eV, against a bar of 0.40 and 0.17 for predicting no change", "a barrier's change between two nitrides or other such compounds on Si or Ge": "an error in a change of 0.36 eV, against a bar of 0.40 and 0.26 for predicting no change"}}, "notes": ["arsenic's chemical potential is against its layers as r²SCAN relaxed them, which lie much further apart than in grey arsenic", "every interface is clean and at 0 K; the search lets the outer 3 to 4 Å of each crystal mix, which for a reactive metal can take up most or all of the contact, as that may be only 11 Å thick", "the search is short and can miss the lowest arrangement, and the barriers have no image lowering or band bending", "the k-mesh is shifted to leave out the zone's centre, so states at a band's very edge aren't sampled; a negative barrier means that the Fermi level lies in the band, and its size is rough", "VASP supplied the band edges' small steps from the k-mesh to the true extrema, and the spin–orbit shift", "the two mixed elements' chemical potentials differ as the energies of formation of InAs and InP do, or as nearly as the contact allows", "In₂AsP is an ordered crystal, which stands for the alloy with equal parts"], "caution": "Some of these results are doubtful; see the notes after them.", "electron_barrier_eV": 0.0, "hole_barrier_eV": 0.75, "hse06_band_gap_eV": 0.75, "interface_energy_J_per_m2": -2.68, "interface_energy_with_no_reservoir_J_per_m2": -2.5, "values_are": "means over the cells", "cells_without_a_result": 0, "barrier_standard_error_eV": 0.12, "barrier_standard_error_is": "from the difference between a cell's two interfaces", "chemical_potentials_against_the_elements_eV": {"In": -0.37, "As": -0.39, "P": -0.37, "Sr": 0.0}, "cells": [{"contact_face": "(100)", "contact_strains_percent": [4.5, -1.6], "area_angstrom2": 76.5, "formula": "As22In38P21Sr21", "electron_barrier_eV": 0.16, "hole_barrier_eV": 0.59, "interface_energy_J_per_m2": -2.8, "rough_electron_barriers_at_the_semiconductors_upper_and_lower_faces_from_the_field_in_its_middle_eV": [0.51, -0.19], "k_mesh": [4, 2, 1], "largest_force_eV_per_angstrom": 0.062, "relaxation_settled": true, "thickest_mixed_layer_angstrom": 7.5, "contact_atoms": 21, "contact_atoms_over_3.6_angstrom_from_the_semiconductors": 0, "structure_from_the_learned_potential": {"lattice_angstrom": [[0.0, 6.001, 0.0], [-12.744, 0.0, 0.0], [-6.604, 1.722, 39.259]], "species": ["As", "As", "As", "In", "Sr", "P", "Sr", "P", "P", "P", "Sr", "In", "Sr", "In", "In", "As", "As", "As", "In", "In", "In", "In", "P", "In", "In", "P", "P", "As", "As", "As", "In", "In", "In", "In", "P", "In", "P", "In", "P", "As", "As", "As", "In", "In", "In", "In", "P", "In", "P", "In", "P", "As", "As", "As", "In", "In", "In", "In", "P", "In", "P", "In", "P", "In", "In", "As", "As", "As", "In", "In", "P", "Sr", "P", "In", "P", "In", "In", "In", "Sr", "Sr", "As", "As", "Sr", "Sr", "In", "In", "As", "P", "P", "As", "Sr", "Sr", "Sr", "Sr", "Sr", "Sr", "Sr", "Sr", "Sr", "Sr", "Sr", "Sr"], "cartesian_positions_angstrom": [[-7.546, -0.063, -17.512], [-1.146, 0.076, -17.726], [-3.437, 3.083, -15.51], [-9.938, 3.061, -15.708], [-8.14, 0.256, -14.462], [-2.067, 3.941, -13.675], [-1.38, 0.996, -12.669], [-11.325, 1.196, -14.105], [-8.311, 3.363, -13.726], [-5.41, 0.467, -13.219], [-4.985, 3.568, -12.635], [-9.67, 1.783, -12.0], [-11.366, 4.379, -12.84], [-7.305, 0.453, -11.261], [-4.257, 0.848, -10.846], [-0.11, 4.614, -9.986], [-4.334, 4.51, -9.551], [-8.33, 4.514, -9.629], [-10.655, 3.052, -9.637], [-2.206, 2.936, -9.591], [-6.396, 2.727, -9.417], [0.014, 5.963, -7.577], [-10.634, 1.531, -7.527], [-4.208, 6.058, -7.375], [-8.513, 0.019, -7.452], [-2.084, 1.504, -7.447], [-6.363, 1.42, -7.277], [-8.496, 4.501, -5.309], [-4.248, 4.501, -5.309], [-12.744, 4.501, -5.309], [-10.62, 2.953, -5.309], [-6.372, 2.953, -5.309], [-2.124, 2.953, -5.309], [-8.496, 0.047, -3.186], [-10.62, 1.5, -3.186], [-4.248, 0.047, -3.186], [-6.372, 1.5, -3.186], [-12.744, 0.047, -3.186], [-2.124, 1.5, -3.186], [-8.496, 4.501, -1.062], [-4.248, 4.501, -1.062], [-12.744, 4.501, -1.062], [-10.62, 2.953, -1.062], [-6.372, 2.953, -1.062], [-2.124, 2.953, -1.062], [-8.496, 0.047, 1.062], [-10.62, 1.5, 1.062], [-4.248, 0.047, 1.062], [-6.372, 1.5, 1.062], [-12.744, 0.047, 1.062], [-2.124, 1.5, 1.062], [-8.496, 4.501, 3.186], [-4.248, 4.501, 3.186], [-12.744, 4.501, 3.186], [-10.62, 2.953, 3.186], [-6.372, 2.953, 3.186], [-2.124, 2.953, 3.186], [-8.496, 0.047, 5.309], [-10.62, 1.5, 5.309], [-4.248, 0.047, 5.309], [-6.372, 1.5, 5.309], [-12.744, 0.047, 5.309], [-2.124, 1.5, 5.309], [-10.707, 3.095, 7.332], [-2.094, 2.933, 7.416], [-4.218, 4.537, 7.429], [-8.465, 4.451, 7.408], [-0.069, 4.61, 7.473], [-6.32, 2.95, 7.437], [-4.148, 0.028, 9.613], [-2.112, 1.608, 9.606], [-12.216, 0.073, 10.011], [-6.188, 1.853, 9.84], [-8.7, 4.607, 10.06], [-10.659, 2.806, 10.002], [-8.644, 1.31, 10.708], [-2.232, 3.782, 11.004], [-5.893, 4.092, 11.161], [-11.815, 2.845, 12.903], [-5.361, 1.091, 12.839], [-2.391, 2.54, 13.451], [-8.647, 1.357, 13.377], [-7.877, 4.282, 14.162], [-1.514, -0.33, 14.206], [-10.917, -0.14, 13.778], [-4.534, 4.069, 13.962], [-11.991, 1.634, 15.952], [-5.597, 2.332, 15.927], [-1.991, 5.271, 17.442], [-8.387, 4.758, 17.503], [-8.928, 1.569, 16.344], [-5.145, 5.421, 16.86], [-2.564, 2.415, 16.477], [-11.562, 4.587, 16.847], [-9.214, 5.148, 20.424], [-6.585, 2.551, 18.843], [-2.737, 4.684, 20.239], [-12.846, 1.341, 19.05], [-10.268, 1.768, 23.443], [-7.054, 4.654, 23.223], [-4.714, 1.74, 22.27], [-13.063, 4.806, 23.063]]}, "structure_relaxed_in_r2scan": {"lattice_angstrom": [[0.0, 6.001, 0.0], [-12.744, 0.0, 0.0], [-6.581, 1.752, 39.29]], "species": ["As", "As", "As", "In", "Sr", "P", "Sr", "P", "P", "P", "Sr", "In", "Sr", "In", "In", "As", "As", "As", "In", "In", "In", "In", "P", "In", "In", "P", "P", "As", "As", "As", "In", "In", "In", "In", "P", "In", "P", "In", "P", "As", "As", "As", "In", "In", "In", "In", "P", "In", "P", "In", "P", "As", "As", "As", "In", "In", "In", "In", "P", "In", "P", "In", "P", "In", "In", "As", "As", "As", "In", "In", "P", "Sr", "P", "In", "P", "In", "In", "In", "Sr", "Sr", "As", "As", "Sr", "Sr", "In", "In", "As", "P", "P", "As", "Sr", "Sr", "Sr", "Sr", "Sr", "Sr", "Sr", "Sr", "Sr", "Sr", "Sr", "Sr"], "cartesian_positions_angstrom": [[-7.512, -0.082, -17.498], [-1.174, 0.128, -17.74], [-3.435, 3.076, -15.5], [-9.919, 3.034, -15.69], [-8.12, 0.276, -14.484], [-2.063, 3.968, -13.693], [-1.513, 1.018, -12.776], [-11.344, 1.217, -14.065], [-8.262, 3.411, -13.717], [-5.368, 0.506, -13.164], [-5.023, 3.578, -12.663], [-9.634, 1.853, -12.032], [-11.446, 4.389, -12.874], [-7.298, 0.472, -11.255], [-4.235, 0.892, -10.786], [-0.104, 4.597, -9.967], [-4.33, 4.517, -9.586], [-8.337, 4.537, -9.644], [-10.653, 3.032, -9.645], [-2.206, 2.942, -9.555], [-6.401, 2.751, -9.413], [0.014, 5.952, -7.571], [-10.63, 1.528, -7.527], [-4.214, 6.037, -7.39], [-8.508, 0.01, -7.457], [-2.084, 1.486, -7.431], [-6.366, 1.418, -7.278], [-8.496, 4.501, -5.309], [-4.248, 4.501, -5.309], [-12.744, 4.501, -5.309], [-10.62, 2.953, -5.309], [-6.372, 2.953, -5.309], [-2.124, 2.953, -5.309], [-8.496, 0.047, -3.186], [-10.62, 1.5, -3.186], [-4.248, 0.047, -3.186], [-6.372, 1.5, -3.186], [-12.744, 0.047, -3.186], [-2.124, 1.5, -3.186], [-8.496, 4.501, -1.062], [-4.248, 4.501, -1.062], [-12.744, 4.501, -1.062], [-10.62, 2.953, -1.062], [-6.372, 2.953, -1.062], [-2.124, 2.953, -1.062], [-8.496, 0.047, 1.062], [-10.62, 1.5, 1.062], [-4.248, 0.047, 1.062], [-6.372, 1.5, 1.062], [-12.744, 0.047, 1.062], [-2.124, 1.5, 1.062], [-8.496, 4.501, 3.186], [-4.248, 4.501, 3.186], [-12.744, 4.501, 3.186], [-10.62, 2.953, 3.186], [-6.372, 2.953, 3.186], [-2.124, 2.953, 3.186], [-8.496, 0.047, 5.309], [-10.62, 1.5, 5.309], [-4.248, 0.047, 5.309], [-6.372, 1.5, 5.309], [-12.744, 0.047, 5.309], [-2.124, 1.5, 5.309], [-10.696, 3.1, 7.338], [-2.098, 2.948, 7.417], [-4.226, 4.545, 7.441], [-8.459, 4.459, 7.39], [-0.062, 4.612, 7.462], [-6.324, 2.946, 7.438], [-4.132, 0.035, 9.646], [-2.094, 1.631, 9.602], [-12.2, 0.083, 10.001], [-6.208, 1.836, 9.844], [-8.667, 4.608, 10.042], [-10.638, 2.817, 10.017], [-8.665, 1.292, 10.708], [-2.236, 3.79, 11.014], [-5.904, 4.07, 11.154], [-11.862, 2.853, 12.869], [-5.412, 1.08, 12.848], [-2.397, 2.536, 13.463], [-8.653, 1.335, 13.384], [-7.886, 4.263, 14.204], [-1.548, -0.34, 14.21], [-10.928, -0.122, 13.816], [-4.554, 4.057, 13.964], [-12.0, 1.595, 15.956], [-5.629, 2.377, 15.931], [-2.048, 5.292, 17.442], [-8.423, 4.753, 17.498], [-8.916, 1.56, 16.352], [-5.148, 5.457, 16.873], [-2.566, 2.412, 16.486], [-11.597, 4.545, 16.879], [-9.18, 5.156, 20.426], [-6.578, 2.64, 18.848], [-2.594, 4.572, 20.241], [-12.806, 1.252, 19.058], [-10.272, 1.779, 23.428], [-7.038, 4.659, 23.218], [-4.69, 1.747, 22.241], [-13.047, 4.826, 23.022]]}}, {"contact_face": "(110)", "contact_strains_percent": [-1.5, -1.6], "area_angstrom2": 51.0, "formula": "As14In25P15Sr16", "electron_barrier_eV": 0.05, "hole_barrier_eV": 0.7, "interface_energy_J_per_m2": -2.72, "rough_electron_barriers_at_the_semiconductors_upper_and_lower_faces_from_the_field_in_its_middle_eV": [-0.05, 0.15], "k_mesh": [4, 4, 1], "largest_force_eV_per_angstrom": 0.098, "relaxation_settled": true, "thickest_mixed_layer_angstrom": 7.1, "contact_atoms": 16, "contact_atoms_over_3.6_angstrom_from_the_semiconductors": 0, "structure_from_the_learned_potential": {"lattice_angstrom": [[4.248, 6.001, 0.0], [-4.248, 6.001, 0.0], [-2.644, 2.131, 42.697]], "species": ["As", "Sr", "Sr", "P", "As", "Sr", "Sr", "In", "P", "Sr", "In", "As", "As", "In", "In", "In", "P", "In", "P", "As", "As", "In", "In", "In", "P", "In", "P", "As", "As", "In", "In", "In", "P", "In", "P", "As", "As", "In", "In", "In", "P", "In", "P", "As", "In", "In", "As", "In", "P", "P", "In", "In", "In", "As", "Sr", "As", "In", "P", "Sr", "Sr", "Sr", "Sr", "P", "P", "Sr", "Sr", "Sr", "Sr", "Sr", "Sr"], "cartesian_positions_angstrom": [[0.235, 10.837, -18.757], [2.414, 4.873, -16.452], [-2.096, 4.793, -16.318], [2.406, 7.849, -16.254], [-1.875, 7.822, -16.233], [0.325, 7.685, -14.146], [0.236, 1.959, -14.067], [3.169, 4.588, -12.96], [-1.749, 8.177, -12.038], [-2.032, 5.336, -11.67], [1.585, 6.292, -11.154], [-0.067, 10.681, -9.772], [0.038, 4.479, -9.619], [-2.051, 8.92, -9.583], [1.96, 8.759, -9.573], [0.004, 0.026, -7.474], [-2.106, 7.482, -7.463], [-0.006, 6.002, -7.436], [2.113, 7.482, -7.376], [0.0, 10.502, -5.309], [0.0, 4.501, -5.309], [-2.124, 8.954, -5.309], [2.124, 8.954, -5.309], [0.0, 0.047, -3.186], [-2.124, 7.501, -3.186], [0.0, 6.048, -3.186], [2.124, 7.501, -3.186], [0.0, 10.502, -1.062], [0.0, 4.501, -1.062], [-2.124, 8.954, -1.062], [2.124, 8.954, -1.062], [0.0, 0.047, 1.062], [-2.124, 7.501, 1.062], [0.0, 6.048, 1.062], [2.124, 7.501, 1.062], [0.0, 10.502, 3.186], [0.0, 4.501, 3.186], [-2.124, 8.954, 3.186], [2.124, 8.954, 3.186], [0.0, 0.047, 5.309], [-2.124, 7.501, 5.309], [0.0, 6.048, 5.309], [2.124, 7.501, 5.309], [0.001, 10.337, 7.255], [2.025, 2.927, 7.433], [-2.035, 2.901, 7.464], [-0.009, 4.603, 7.569], [0.032, 11.663, 9.444], [-2.228, 7.589, 9.671], [2.234, 7.578, 9.724], [0.001, 6.217, 9.752], [2.406, 3.908, 10.971], [-2.507, 3.807, 11.078], [-0.07, 4.625, 12.087], [0.294, 1.215, 12.287], [-0.121, 9.274, 12.908], [0.084, 6.799, 13.95], [-2.477, 6.966, 14.89], [1.893, 3.952, 15.051], [-2.387, 4.028, 15.094], [-0.301, 0.954, 16.995], [-0.487, 6.953, 17.206], [-0.273, 3.935, 17.284], [-0.278, 9.97, 17.304], [-2.412, 3.91, 19.313], [1.831, 4.004, 19.314], [-0.284, 6.958, 21.81], [-0.297, 0.976, 21.792], [-2.424, 3.968, 24.32], [1.877, 3.968, 24.332]]}, "structure_relaxed_in_r2scan": {"lattice_angstrom": [[4.248, 6.001, 0.0], [-4.248, 6.001, 0.0], [-2.625, 2.161, 42.803]], "species": ["As", "Sr", "Sr", "P", "As", "Sr", "Sr", "In", "P", "Sr", "In", "As", "As", "In", "In", "In", "P", "In", "P", "As", "As", "In", "In", "In", "P", "In", "P", "As", "As", "In", "In", "In", "P", "In", "P", "As", "As", "In", "In", "In", "P", "In", "P", "As", "In", "In", "As", "In", "P", "P", "In", "In", "In", "As", "Sr", "As", "In", "P", "Sr", "Sr", "Sr", "Sr", "P", "P", "Sr", "Sr", "Sr", "Sr", "Sr", "Sr"], "cartesian_positions_angstrom": [[0.203, 10.792, -18.836], [2.325, 4.824, -16.578], [-2.127, 4.755, -16.408], [2.382, 7.814, -16.285], [-1.886, 7.769, -16.263], [0.301, 7.585, -14.179], [0.211, 1.975, -14.12], [2.897, 4.536, -13.222], [-1.769, 8.176, -12.04], [-2.098, 5.323, -11.711], [1.876, 6.255, -11.119], [-0.006, 10.659, -9.67], [0.06, 4.571, -9.672], [-2.052, 8.959, -9.607], [2.034, 8.762, -9.542], [0.038, 0.03, -7.445], [-2.102, 7.516, -7.459], [-0.001, 6.01, -7.458], [2.136, 7.47, -7.336], [0.0, 10.502, -5.309], [0.0, 4.501, -5.309], [-2.124, 8.954, -5.309], [2.124, 8.954, -5.309], [0.0, 0.047, -3.186], [-2.124, 7.501, -3.186], [0.0, 6.048, -3.186], [2.124, 7.501, -3.186], [0.0, 10.502, -1.062], [0.0, 4.501, -1.062], [-2.124, 8.954, -1.062], [2.124, 8.954, -1.062], [0.0, 0.047, 1.062], [-2.124, 7.501, 1.062], [0.0, 6.048, 1.062], [2.124, 7.501, 1.062], [0.0, 10.502, 3.186], [0.0, 4.501, 3.186], [-2.124, 8.954, 3.186], [2.124, 8.954, 3.186], [0.0, 0.047, 5.309], [-2.124, 7.501, 5.309], [0.0, 6.048, 5.309], [2.124, 7.501, 5.309], [0.002, 10.353, 7.243], [2.037, 2.937, 7.441], [-2.046, 2.91, 7.474], [-0.011, 4.619, 7.573], [0.018, 11.659, 9.454], [-2.224, 7.587, 9.64], [2.23, 7.589, 9.704], [0.003, 6.242, 9.775], [2.394, 3.909, 10.934], [-2.484, 3.832, 11.042], [-0.055, 4.653, 12.115], [0.321, 1.172, 12.276], [-0.12, 9.324, 12.895], [0.103, 6.854, 13.938], [-2.464, 6.97, 14.886], [1.889, 3.95, 15.033], [-2.397, 4.033, 15.081], [-0.286, 0.95, 16.996], [-0.499, 6.952, 17.213], [-0.281, 3.923, 17.254], [-0.286, 9.974, 17.285], [-2.414, 3.914, 19.284], [1.823, 3.984, 19.282], [-0.285, 6.946, 21.845], [-0.297, 0.967, 21.849], [-2.424, 3.96, 24.376], [1.868, 3.946, 24.377]]}}, {"contact_face": "(110)", "contact_strains_percent": [-1.5, -1.6], "area_angstrom2": 76.5, "formula": "As19In38P22Sr22", "electron_barrier_eV": -0.21, "hole_barrier_eV": 0.96, "interface_energy_J_per_m2": -2.54, "rough_electron_barriers_at_the_semiconductors_upper_and_lower_faces_from_the_field_in_its_middle_eV": [-0.13, -0.29], "depth_of_the_deepest_atom_whose_bonding_differs_from_the_bulks_angstrom": 4.2, "k_mesh": [4, 4, 1], "largest_force_eV_per_angstrom": 0.098, "relaxation_settled": true, "thickest_mixed_layer_angstrom": 7.7, "contact_atoms": 22, "contact_atoms_over_3.6_angstrom_from_the_semiconductors": 0, "structure_from_the_learned_potential": {"lattice_angstrom": [[4.248, 6.001, 0.0], [-8.496, 6.001, 0.0], [-2.479, 1.515, 38.878]], "species": ["As", "P", "P", "P", "Sr", "Sr", "Sr", "Sr", "In", "P", "As", "In", "Sr", "Sr", "As", "In", "As", "In", "In", "In", "P", "P", "P", "In", "In", "As", "As", "As", "In", "In", "In", "In", "P", "In", "P", "In", "P", "As", "As", "As", "In", "In", "In", "In", "P", "In", "P", "In", "P", "As", "As", "As", "In", "In", "In", "In", "P", "In", "P", "In", "P", "In", "In", "As", "As", "In", "As", "P", "P", "In", "In", "P", "In", "Sr", "Sr", "In", "In", "In", "In", "Sr", "As", "As", "Sr", "Sr", "In", "Sr", "Sr", "P", "P", "P", "In", "Sr", "Sr", "Sr", "As", "Sr", "Sr", "Sr", "Sr", "Sr", "Sr"], "cartesian_positions_angstrom": [[1.267, 2.676, -15.958], [-2.767, 10.754, -15.316], [-2.401, 8.511, -15.01], [2.176, 6.493, -13.817], [-7.668, 7.047, -13.327], [-4.777, 4.46, -13.475], [-0.765, 6.37, -13.426], [-4.829, 9.605, -13.164], [-1.905, 3.031, -12.872], [-4.914, 6.93, -11.776], [0.17, 8.729, -11.186], [0.118, 3.11, -10.865], [2.004, 6.314, -10.5], [-2.521, 7.812, -10.189], [-3.892, 10.665, -10.046], [-5.353, 5.059, -10.004], [-0.855, 5.269, -9.856], [-5.864, 8.664, -9.843], [-2.767, 3.638, -8.979], [-8.371, 5.984, -7.552], [2.138, 7.521, -7.544], [-6.261, 7.508, -7.508], [-2.148, 7.606, -7.374], [-0.094, 6.127, -7.372], [-4.14, 6.014, -7.378], [-4.248, 4.501, -5.309], [-4.248, 10.502, -5.309], [0.0, 4.501, -5.309], [-2.124, 8.954, -5.309], [-6.372, 8.954, -5.309], [-2.124, 2.953, -5.309], [-4.248, 6.048, -3.186], [-2.124, 7.501, -3.186], [0.0, 0.047, -3.186], [-6.372, 7.501, -3.186], [0.0, 6.048, -3.186], [-2.124, 1.5, -3.186], [-4.248, 4.501, -1.062], [-4.248, 10.502, -1.062], [0.0, 4.501, -1.062], [-2.124, 8.954, -1.062], [-6.372, 8.954, -1.062], [-2.124, 2.953, -1.062], [-4.248, 6.048, 1.062], [-2.124, 7.501, 1.062], [0.0, 0.047, 1.062], [-6.372, 7.501, 1.062], [0.0, 6.048, 1.062], [-2.124, 1.5, 1.062], [-4.248, 4.501, 3.186], [-4.248, 10.502, 3.186], [0.0, 4.501, 3.186], [-2.124, 8.954, 3.186], [-6.372, 8.954, 3.186], [-2.124, 2.953, 3.186], [-4.248, 6.048, 5.309], [-2.124, 7.501, 5.309], [0.0, 0.047, 5.309], [-6.372, 7.501, 5.309], [0.0, 6.048, 5.309], [-2.124, 1.5, 5.309], [-2.098, 9.046, 7.321], [-2.12, 3.007, 7.345], [-4.221, 4.554, 7.435], [-4.312, 10.472, 7.493], [-6.381, 8.817, 7.494], [0.05, 4.511, 7.564], [-2.146, 7.634, 9.411], [-2.197, 1.802, 9.557], [3.98, 6.092, 9.581], [0.026, 6.305, 9.594], [-6.396, 7.28, 9.661], [-4.082, 5.762, 9.75], [-4.36, 9.094, 10.838], [0.016, 3.211, 10.8], [-1.053, 8.856, 11.542], [-3.06, 4.688, 12.297], [-0.323, 6.062, 12.564], [3.182, 5.913, 12.578], [-6.045, 6.432, 12.907], [-2.984, 7.57, 13.173], [1.94, 3.524, 13.213], [-0.365, 8.655, 14.838], [-0.509, 2.299, 14.937], [1.26, 5.47, 15.087], [-4.128, 9.558, 15.225], [-2.481, 5.746, 15.538], [-6.665, 6.26, 15.968], [-2.569, 3.294, 17.081], [-2.211, 7.992, 17.446], [3.888, 5.972, 17.596], [1.763, 2.603, 17.987], [0.573, 6.721, 18.085], [-5.232, 4.622, 18.198], [-3.881, 9.367, 18.428], [-1.582, 3.37, 19.93], [-2.844, 7.426, 20.442], [4.131, 5.101, 20.975], [-4.333, 4.32, 22.78], [1.326, 2.469, 22.549], [0.487, 6.647, 22.462]]}, "structure_relaxed_in_r2scan": {"lattice_angstrom": [[4.248, 6.001, 0.0], [-8.496, 6.001, 0.0], [-2.529, 1.508, 38.895]], "species": ["As", "P", "P", "P", "Sr", "Sr", "Sr", "Sr", "In", "P", "As", "In", "Sr", "Sr", "As", "In", "As", "In", "In", "In", "P", "P", "P", "In", "In", "As", "As", "As", "In", "In", "In", "In", "P", "In", "P", "In", "P", "As", "As", "As", "In", "In", "In", "In", "P", "In", "P", "In", "P", "As", "As", "As", "In", "In", "In", "In", "P", "In", "P", "In", "P", "In", "In", "As", "As", "In", "As", "P", "P", "In", "In", "P", "In", "Sr", "Sr", "In", "In", "In", "In", "Sr", "As", "As", "Sr", "Sr", "In", "Sr", "Sr", "P", "P", "P", "In", "Sr", "Sr", "Sr", "As", "Sr", "Sr", "Sr", "Sr", "Sr", "Sr"], "cartesian_positions_angstrom": [[1.259, 2.713, -15.897], [-2.729, 10.81, -15.296], [-2.378, 8.558, -15.023], [2.173, 6.535, -13.82], [-7.663, 7.046, -13.27], [-4.752, 4.493, -13.454], [-0.761, 6.354, -13.372], [-4.855, 9.613, -13.192], [-1.926, 3.057, -12.855], [-4.919, 6.959, -11.776], [0.164, 8.804, -11.098], [0.128, 3.221, -10.964], [2.023, 6.394, -10.479], [-2.549, 7.858, -10.163], [-3.987, 10.641, -10.054], [-5.388, 5.088, -9.98], [-0.834, 5.32, -9.883], [-5.935, 8.631, -9.844], [-2.684, 3.677, -8.869], [-8.357, 5.964, -7.578], [2.174, 7.488, -7.51], [-6.263, 7.514, -7.476], [-2.154, 7.58, -7.346], [-0.083, 6.138, -7.393], [-4.159, 5.961, -7.437], [-4.248, 4.501, -5.309], [-4.248, 10.502, -5.309], [0.0, 4.501, -5.309], [-2.124, 8.954, -5.309], [-6.372, 8.954, -5.309], [-2.124, 2.953, -5.309], [-4.248, 6.048, -3.186], [-2.124, 7.501, -3.186], [0.0, 0.047, -3.186], [-6.372, 7.501, -3.186], [0.0, 6.048, -3.186], [-2.124, 1.5, -3.186], [-4.248, 4.501, -1.062], [-4.248, 10.502, -1.062], [0.0, 4.501, -1.062], [-2.124, 8.954, -1.062], [-6.372, 8.954, -1.062], [-2.124, 2.953, -1.062], [-4.248, 6.048, 1.062], [-2.124, 7.501, 1.062], [0.0, 0.047, 1.062], [-6.372, 7.501, 1.062], [0.0, 6.048, 1.062], [-2.124, 1.5, 1.062], [-4.248, 4.501, 3.186], [-4.248, 10.502, 3.186], [0.0, 4.501, 3.186], [-2.124, 8.954, 3.186], [-6.372, 8.954, 3.186], [-2.124, 2.953, 3.186], [-4.248, 6.048, 5.309], [-2.124, 7.501, 5.309], [0.0, 0.047, 5.309], [-6.372, 7.501, 5.309], [0.0, 6.048, 5.309], [-2.124, 1.5, 5.309], [-2.068, 9.033, 7.355], [-2.101, 3.025, 7.338], [-4.209, 4.567, 7.431], [-4.276, 10.478, 7.457], [-6.348, 8.819, 7.5], [0.081, 4.512, 7.509], [-2.104, 7.596, 9.433], [-2.182, 1.787, 9.502], [3.999, 6.052, 9.609], [0.087, 6.236, 9.617], [-6.378, 7.305, 9.652], [-4.045, 5.75, 9.786], [-4.327, 9.068, 10.826], [-0.01, 3.171, 10.764], [-1.011, 8.662, 11.622], [-3.0, 4.847, 12.415], [0.111, 5.954, 12.632], [3.241, 5.94, 12.549], [-6.063, 6.485, 13.001], [-3.151, 7.674, 13.292], [1.843, 3.654, 13.272], [-0.379, 8.663, 14.846], [-0.596, 2.278, 14.978], [1.183, 5.368, 15.422], [-4.175, 9.654, 15.293], [-2.459, 5.779, 15.587], [-6.744, 6.3, 16.044], [-2.666, 3.317, 17.119], [-2.274, 8.043, 17.493], [3.771, 6.017, 17.631], [1.703, 2.652, 17.988], [0.491, 6.81, 18.227], [-5.284, 4.634, 18.246], [-3.936, 9.396, 18.504], [-1.594, 3.404, 19.965], [-2.86, 7.407, 20.46], [4.152, 5.134, 21.029], [-4.386, 4.275, 22.837], [1.268, 2.525, 22.552], [0.478, 6.643, 22.483]]}}], "notes_on_the_results": {"notes": ["in cells 1 and 2 the two interfaces together are rich in the semiconductor's anions, as the search could choose among a face's endings and add atoms; a real contact with fewer to draw on could have another barrier", "in cells 1, 2 and 3 none of the contact's atoms is clear of the semiconductor's, so the Fermi level is the reacted layer's, which needn't be a metal", "at electron barriers under 0.10 eV the Fermi level is inside r²SCAN's own conduction band, whose electrons may hold the barrier up", "in all of its cells the two crystals have mixed, so the interface isn't abrupt: the barrier there is that of the mixed layer found, and not of the contact's own crystal and face, and the interface energy includes the heat of that reaction, as far as this thin cell and short search let it go", "the search could add or remove atoms at the chemical potentials given, as if from a reservoir, and the interface energy includes what that gained; had the two crystals been their only source, with pure elements left over or the alloy's proportions shifted, the same cells would give −2.50 J/m², or less if those elements reacted in turn", "in cell 1 the thin contact has sheared, changed its structure or lost its order, as most atoms in its middle have left its crystal's sites, and the interface energy includes what that gained"]}, "run_times": ["structure search with the learned potential PET-MAD, 3 runs (70 to 102 atoms): 477 to 624 s each on 16 vCPUs (AMD EPYC).", "r²SCAN relaxation in our DFT code, 3 runs (70 to 102 atoms): 72 to 144 s each on 16 vCPUs (AMD EPYC).", "r²SCAN single point in our DFT code (102 atoms): 419 s on 16 vCPUs (Intel Xeon).", "r²SCAN single point in our DFT code, 2 runs (70 to 101 atoms): 103 to 154 s each on 16 vCPUs (AMD EPYC, Intel Xeon)."]}